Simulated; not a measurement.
{"formula": "NpRh2Si2", "space_group": "I4/mmm", "property": "altermagnetism and spin splitting", "method": {"name": "r²SCAN", "program": "dft", "known_error": "Its classing of a given order agreed with a second analysis for all 137 antiferromagnets in our tests, so it is as sure as the calculated order and structure."}, "notes": ["These values belong to the calculated collinear order, which may well not be the real one, and another order would have others.", "In the calculated order, spins are opposed in half of the Np–Np pairs at 4.07 Å and in all at 5.75 Å. The real crystal's pattern can be another.", "The values leave out spin–orbit coupling.", "The remaining notes are on the crystal's structure and ground state.", "A partly filled 5f shell has several states in r²SCAN, and a calculation can end in one that is up to 0.1 eV per atom above the lowest, with another gap and another ranking of the magnetic orders. In our tests, r²SCAN's volumes for metals with moments on uranium, plutonium or americium ran from 6% too small to 15% too large.", "The moments on neptunium are the spins alone, without the orbital moment, which opposes the spin and is usually as large or larger. The real moments on neptunium, and their order, may be quite different, and in many such metals they vanish.", "DFT can miss strong correlation in the 5f bands of neptunium, so the real states at the Fermi level may be quite different.", "r²SCAN can give a metal moments that are too large, or that the real one lacks, and can choose the wrong order."], "caution": "The crystal's structure or ground state is in some doubt; see the notes after the results.", "structure": {"cell": {"a": 4.067, "c": 10.056}, "sites": [["Np", "2a", 0, 0, 0], ["Rh", "4d", 0, 0.5, 0.25], ["Si", "4e", 0, 0, 0.3779]], "relaxed_in": "r²SCAN", "starting_structure": "a calculated one from the Materials Project"}, "values": {"is_altermagnet": false, "largest_spin_moment_within_a_sphere_μB": 3.64}, "ground_state": {"method": "r²SCAN", "program": "dft", "energy_above_hull_meV_per_atom": 0, "magnetic_order": "antiferromagnetic"}, "notes_on_the_results": {"notes": ["It isn't an altermagnet, since a translation takes one spin's atoms to the other's, which makes the two spins' bands the same at every k-point. None of the orders that were searched is one.", "The remaining notes are on the crystal's structure and ground state.", "Learned potentials relaxed some other structures of this formula and put them higher, and DFT didn't calculate them, so one may still be lower."]}}